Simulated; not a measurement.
{"step": "AlH(hfac)* → Al(hfac)* + H*", "abbreviations": {"hfac": "hexafluoroacetylacetonate, C5HO2F6"}, "face": "Ru(0001)", "about": "Part of a network of reactions for the thermal atomic layer deposition of Ru on itself. The slab was cut from the crystal at rev-vdW-DF2's lattice (a = 2.711, c = 4.276 Å), and is 6.4 Å thick, with its lowest 50% of atoms held. In rev-vdW-DF2's tests of this slab with Cl, CO and an adatom, a finer k-mesh than the energies' moved an energy of adsorption by up to 0.01 eV (0.5%), a wider cell (where the site was the same) by 0.01 eV (0.6%), and more held layers by 0.07 eV (3.3%), where the percentages are of those energies' mean size.", "method": "Plane-wave PAW DFT in our DFT code. rev-vdW-DF2 made the structures and vibrations, from starts that learned potentials proposed, and r²SCAN+rVV10, optB88-vdW and RPBE are single points on those structures. optB88-vdW is close kin to rev-vdW-DF2, so their agreement shows little, and RPBE has no dispersion, so it binds large fragments too weakly. A star marks what is adsorbed. Each fragment is alone in its cell on a clean face, where a film that grows is crowded and rough. Energies are electronic, with no zero-point energy unless they say so. The slab is Ru100, with its lowest 50 atoms held, in a cell of 1.59 nm² by 27.5 Å, with a dipole correction. Its k-mesh is 2×2 shifted for structures and 3×3 shifted for energies, which are extrapolated from a Gaussian smearing of 0.2 eV. Each energy had a search for lower electronic states. rev-vdW-DF2's also tested for a magnet, and the other methods have spin only where it found one. Wavenumbers are with the slab held still, so by the reduced mass the stretch of a bond to one of its atoms is too low, by up to about half where that atom is much the lighter. Reactants and products are each at their lowest found, and apart, from runs that aren't among those timed here. Atoms count as bonded within 1.22 times the sum of their covalent radii plus 0.1 Å, and hollows of different stacking aren't told apart.", "search": "The learned potential PET-MAD began 18 scans and 40 guesses with the bonds half made, and refined the lowest, which it also tried at 24 other places. Another learned potential climbed from 32 copies of the lowest tops. DFT tried 3 of the lowest paths, and a lower one may exist. Moves between sites and conformers are taken to be faster than the step. One calculator jumped between all these structures, which is the likely cause of any warning on its trajectory's energy.", "known_errors": ["Against 15 barriers of small molecules on Ru, Rh, Ir and NiAl, derived from measurements (three are those of functionals that match molecular beams, one of them RPBE), the mean absolute error was 0.41 eV (46% of the mean size) in rev-vdW-DF2, 0.50 (55%) in r²SCAN+rVV10, 0.35 (39%) in optB88-vdW and 0.16 (18%) in RPBE. On average rev-vdW-DF2 put the 7 from the gas 0.56 eV (77%) too low, the 5 splittings on the surface 0.29 eV (31%) too low and the 3 recombinations 0.28 eV (22%) too high. In rev-vdW-DF2, 29 differences between them of over 0.2 eV (0.87 on average) were 58% off, and 86% had the right sign. So rev-vdW-DF2 missed our pass mark (0.2 eV and 25%, with differences under 50% off and 85% right in sign). RPBE met it. Trends between faces are barely tested. No measured case had a halogen, a precursor or a large ligand, or was on Mo or a silicide.", "In all 26 whole reactions that were checked against tabulated enthalpies (of metal halides, carbonyls and RuO₄), all four methods put the way from the gaseous precursor to the film too far uphill, by a mean 1.6 to 1.9 eV a molecule (47% to 57% of the mean size). Their spread doesn't show this error, and how it's shared among the steps is unknown.", "A random 162 steps were searched again on PET-MAD alone, about three times as hard and from another seed. In rev-vdW-DF2 its top was over 0.1 eV lower (about 14% of a typical barrier) in 24, and that much higher in 11. Only 10 of the lower ones were converged saddles that lead to the products, and those were at most 0.5 eV lower.", "As a test of the program alone, VASP made r²SCAN+rVV10 single points on the same structures for 1099 steps of smaller fragments without spin. Its barriers differed from our DFT code's by a mean 0.004 eV (0.6% of their mean size), and by at most 0.03."], "outcome": "The top is a saddle that was converged on DFT's forces, with a negative curvature along its mode. DFT relaxations from its two sides gave the structures before and after it. Those could stop at 0.05 eV/Å, so either may be a shelf and no true minimum.", "top_above_the_reactants_eV": {"rev-vdW-DF2": 0.05, "r²SCAN+rVV10": 0.08, "optB88-vdW": 0.07, "RPBE": 0.07, "range": "0.03 eV, of values near zero (0.03 eV without RPBE)"}, "reaction_energy_eV": {"rev-vdW-DF2": -0.27, "r²SCAN+rVV10": -0.21, "optB88-vdW": -0.23, "RPBE": -0.19, "range": "0.08 eV, 36% of their mean size (0.06 eV without RPBE)", "signs": "agree"}, "rates": {"about": "By transition-state theory, at kT/h over the highest in free energy of the top and the two sides, with no tunnelling, diffusion or count of equivalent paths. Where two fragments meet, a constant is per site, and is to be multiplied by both coverages. The adsorbate's atoms vibrate harmonically on a rigid slab, with imaginary modes and those under 50 cm⁻¹ raised to that, which understates the entropy of what is loosely bound.", "°C": [200, 300, 400], "forward": {"rev-vdW-DF2_zero_point_change_to_the_top_eV": -0.04, "rev-vdW-DF2_prefactor_over_the_top_at_300_°C_per_s": "8.3e+12", "log10_rate_constant_per_s": {"rev-vdW-DF2": [12.8, 12.8, 12.9], "r²SCAN+rVV10": [12.5, 12.6, 12.7], "optB88-vdW": [12.5, 12.6, 12.7], "RPBE": [12.5, 12.6, 12.7], "range": [0.3, 0.2, 0.2], "range_without_RPBE": [0.3, 0.2, 0.2]}}, "backward": {"rev-vdW-DF2_zero_point_change_to_the_top_eV": -0.04, "rev-vdW-DF2_prefactor_over_the_top_at_300_°C_per_s": "1.3e+13", "log10_rate_constant_per_s": {"rev-vdW-DF2": [10.0, 10.6, 11.0], "r²SCAN+rVV10": [10.4, 10.9, 11.3], "optB88-vdW": [10.2, 10.8, 11.2], "RPBE": [10.6, 11.1, 11.5], "range": [0.6, 0.5, 0.5], "range_without_RPBE": [0.4, 0.3, 0.3]}}}, "in_rev-vdW-DF2": {"apart": {"AlH(hfac)*": "Al to 3 Ru; H to 1 Ru; C to 1 Ru (×3); O to 1 Ru", "Al(hfac)*": "Al to 3 Ru; O to 1 Ru (×2); C to 1 Ru (×3)", "H*": "H to 3 Ru"}, "along_the_path": {"before": {"eV_against_the_top_on_the_structures_mesh": -0.04, "parting_Al1–H2_Å": 1.8, "bonded": "Al to 3 Ru; H to 1 Ru; C to 1 Ru (×3); O to 1 Ru"}, "top": {"eV_against_the_top_on_the_structures_mesh": 0.0, "parting_Al1–H2_Å": 2.03, "bonded": "Al to 3 Ru; H to 1 Ru; O to 1 Ru (×2); C to 1 Ru (×3)"}, "after": {"eV_against_the_top_on_the_structures_mesh": -0.17, "parting_Al1–H2_Å": 2.79, "bonded": "Al to 3 Ru; H to 3 Ru; O to 1 Ru (×2); C to 1 Ru (×3)"}}, "at_the_top": {"bonds_to_the_slab_Å": {"Al1–Ru(s)": [2.43, 2.56, 2.66], "H2–Ru(s)": [1.7], "O3–Ru(s)": [2.38], "C4–Ru(s)": [2.17], "C5–Ru(s)": [2.22], "C7–Ru(s)": [2.22], "O8–Ru(s)": [2.15]}, "own_bonds_Å": {"Al1–O3": 1.79, "O3–C4": 1.41, "C4–C5": 1.45, "C5–C7": 1.48, "Al1–O8": 1.82, "C7–O8": 1.43, "C7–C9": 1.52, "C9–F10": 1.37, "C9–F11": 1.35, "C9–F12": 1.35, "C4–C13": 1.52, "C13–F14": 1.37, "C13–F15": 1.36, "C13–F16": 1.35}, "bader_charge_e": -0.3, "bader_charges_e": {"Al1": 2.1, "O3": -1.25, "C4": 0.41, "C5": -0.11, "C7": 0.36, "O8": -1.22, "C9": 1.73, "F10": -0.62, "F11": -0.64, "F12": -0.64, "C13": 1.72, "F14": -0.64, "F15": -0.64, "F16": -0.61}, "work_function_eV": {"clean": 5.29, "with_it": 5.18}, "d_band_centre_of_the_bonded_atoms_when_clean_eV": -1.46, "largest_move_of_a_slab_atom_Å": 0.17, "wavenumbers_cm-1": "338i 49 61 63 65 71 83 110 148 191 193 211 264 274 288 292 327 347 374 382 393 424 480 509 517 532 598 616 631 669 676 734 770 774 874 925 968 1038 1045 1085 1090 1130 1176 1205 1223 1379 1596 3048", "structure_Å": "Al1 0.00 0.00 1.97; H2 0.63 1.90 1.61; O3 -1.11 -1.36 2.30; C4 -0.70 -2.70 2.20; C5 0.67 -3.16 2.17; H6 0.84 -4.15 2.60; C7 1.87 -2.31 2.09; O8 1.58 -0.91 2.04; C9 2.86 -2.52 3.23; F10 2.32 -2.13 4.42; F11 3.21 -3.82 3.36; F12 4.00 -1.80 3.07; C13 -1.66 -3.53 3.03; F14 -2.96 -3.32 2.66; F15 -1.43 -4.87 2.94; F16 -1.58 -3.20 4.34; Ru(s) -1.60 -0.85 0.02; Ru(s) -0.17 1.59 0.14; Ru(s) 1.29 -0.80 -0.09; Ru(s) -0.23 -3.22 0.14; Ru(s) 2.53 -3.08 0.12"}}, "notes": ["Whatever has over nine atoms other than H is in a wider cell than the rest. Each energy is taken against its own cell's clean slab."], "run_times": ["a search for a fragment's poses with the learned potential PET-MAD (116 atoms): 1,161 s on 16 vCPUs (AMD EPYC).", "a search for a step's saddles with the learned potential PET-MAD (116 atoms): 889 s on 16 vCPUs (Intel Xeon).", "rev-vdW-DF2 search for a saddle and its ends in our DFT code, with the learned potential PET-MAD choosing the steps (116 atoms): 1,892 s on 16 vCPUs (Intel Xeon).", "rev-vdW-DF2 relaxation of a slab in our DFT code (100 atoms): 82 s on 16 vCPUs (AMD EPYC).", "rev-vdW-DF2 single point on a slab in our DFT code, with a search for lower electronic states, 2 runs (100 atoms): 43 to 1,062 s each on 16 vCPUs (AMD EPYC).", "r²SCAN+rVV10 single point on a slab in our DFT code, with a search for lower electronic states, 2 runs (100 to 116 atoms): 330 to 578 s each on 16 vCPUs (AMD EPYC, Intel Xeon).", "optB88-vdW single point on a slab in our DFT code, with a search for lower electronic states, 2 runs (100 to 116 atoms): 94 to 399 s each on 16 vCPUs (AMD EPYC, Intel Xeon).", "RPBE single point on a slab in our DFT code, with a search for lower electronic states, 2 runs (100 to 116 atoms): 73 to 126 s each on 16 vCPUs (AMD EPYC).", "searches for saddles and their ends with a learned potential, and not DFT (116 atoms): 20 s on one shared H100.", "a run of our DFT code that needed more memory (116 atoms): 1,706 s on 16 vCPUs (Intel Xeon).", "rev-vdW-DF2 single point on a slab in our DFT code, with a search for lower electronic states (116 atoms): 588 s on 32 vCPUs (Intel Xeon).", "rev-vdW-DF2 force constants of an adsorbate by finite differences in our DFT code, 3 runs (116 atoms): 1,087 to 8,287 s each on 16 vCPUs (AMD EPYC, Intel Xeon)."]}